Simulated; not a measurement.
{"material": "A free film of brookite (Pbca) TiO2 with (210) faces, 4 layers of cations thick, at its crystal's own lattice, with 4 × (H2O taken up) on each face of the cell", "series": ["A free film of brookite (Pbca) TiO2 with (210) faces, 4 layers of cations thick, at its crystal's own lattice, with both faces ended alike. What changes is the ending.", "A free film of brookite (Pbca) TiO2 with (210) faces, 4 layers of cations thick, at its crystal's own lattice, with n × (H2O taken up) on each face of the cell. What changes is the number n."], "method": "Plane-wave PAW DFT in VASP 6.6.1, with static nuclei and a 600 eV cutoff, on a neutral periodic film of Ti32O72H16 with 14 Å of vacuum and a dipole correction. It was cut from the crystal's r²SCAN+rVV10 structure (indexed on a cell of 9.167, 5.441 and 5.123 Å at 90.0°, 90.0° and 90.0°), with a face of 5.123 × 14.229 Å at 90.0°. Energies are on a 2×1 k-mesh that is shifted off Γ. Levels are on a 2×2 one with Γ, which can miss a band's edge, and so are HSE06's energies, as differences from r²SCAN+rVV10's. One-shot HSE06 is HSE06's energy and levels on r²SCAN+rVV10's orbitals, without self-consistency. There is no vibrational energy, substrate or electrode. The learned potential PET-MAD, with an electrostatic term of ours, relaxed 1393 arrangements of a face on 2 cuts of the crystal, with the inside held, and then 64 whole films. With its steps, r²SCAN+rVV10 relaxed 8 structures, and this is the lowest that keeps the phase. The others ended +0.09, +0.15, +0.16, +0.17, +0.25, +0.27 and +0.28 eV from it. No larger cell was searched, and no other phase unless the film fell into it. Every atom was free, with no symmetry. The other functionals' values are single points on that structure and on its crystal's. By our own marks, a film keeps its phase if at most a twentieth of its middle layers' bonds break, as few are new, and as vectors they lie within 0.35 Å of the crystal's on average. A bond that moves by over 1.2 Å counts as broken.", "known_errors": ["r²SCAN+rVV10's adsorption energies of water, with no vibrations, against 10 heats measured on oxides' powders: 39% off on average (our mark is 25%), and 10 are too large in size; the changes between them are 59% off (mark 50%), and 26 of 33 go the right way. This missed our marks.", "r²SCAN+rVV10's adsorption energies of water and ammonia, with no vibrations, against 6 from thermal desorption off single faces of TiO2 and MgO: 24% off on average (our mark is 25%), and 5 are too large in size; the changes between them are 40% off (mark 50%), and 6 of 6 go the right way. This met our marks.", "r²SCAN+rVV10's surface energies with water, against 7 measured on powders: 62% off on average (our mark is 25%), and 0 are too large in size; the changes between them are 92% off (mark 50%), and 13 of 17 go the right way. This missed our marks.", "The crystals' ionisation energies in HSE06, one-shot or self-consistent, against 9 from photoemission on oxides and GaN: 7% off on average (our mark is 10%), and 3 are too large in size; the changes between them are 71% off (mark 50%), and 24 of 27 go the right way. This missed our marks.", "A search with twice the effort, from another seed, found a lower form, by over 0.02 J/m², in 3 of 34 films with an ending or moved ions that keep their phase. The largest gain was 0.09 J/m², or 8% of their mean surface energy.", "The records give the forms so found, but a film with no such start may have missed as much.", "With hydrogen on the faces, the levels depend on which of several nearly tied arrangements is lowest. In 33 of our first 94 watered films with several forms, those within 0.1 eV of each other differed by over 0.5 eV in the vacuum's step, and by up to 1.9 eV, or 30% of an ionisation energy.", "In PBEsol, Quantum ESPRESSO's energies for each area differ from VASP's by 1.1% on average, in 82 of our bare films.", "On average over the 83 of our bare TiO2 films that had both, one-shot HSE06 differs from self-consistent HSE06 by 1.2% in the energy for each area, -0.04 eV (-0.4%) in the ionisation energy and +0.40 eV (+10.1%) in the gap.", "All these functionals put the anatase, brookite and α-PbO₂-type crystals under rutile, but calorimetry has the first two 27 and 7 meV per cation over it (Ranade et al., 2002), so comparisons of TiO2's phases are biased against rutile."], "thickness_at_the_crystal's_density_nm": 1.4, "r²SCAN+rVV10_phase": "Of the 120 bonds that its middle has as cut, it has broken 0, and it has made 0 new. As vectors they lie 0.06 Å from the crystal's. The coordination there is 5.8. So it keeps its phase.", "energies": {"about": "The film's energy over that of its crystal and the gases, for the area of its two faces, so it's their mean. The cell takes up 8 H2O, as free molecules at 0 K.", "surface_energy_J_per_m2": {"r²SCAN+rVV10": -0.054, "r²SCAN": -0.125, "PBEsol": -0.215, "LDA": -0.35, "one-shot HSE06": -0.079}, "the_compound's_usual_phase": "rutile (P4₂/mnm)", "the_film's_energy_over_that_phase's_crystal_and_the_gases_meV_per_cation": {"r²SCAN+rVV10": -31.2, "r²SCAN": -64.2, "PBEsol": -103.1, "LDA": -131.3, "one-shot HSE06": -65.1}, "its_own_crystal's_part_of_that_meV_per_cation": {"r²SCAN+rVV10": -15.8, "r²SCAN": -28.7, "PBEsol": -41.9, "LDA": -31.7, "one-shot HSE06": -42.7}, "coverage": "5.49 × (H2O taken up) per nm²", "energy_of_the_change_from_the_bare_film_eV": {"for": "each (H2O taken up)", "r²SCAN+rVV10": -1.322, "r²SCAN": -1.172, "PBEsol": -1.142, "LDA": -1.496, "one-shot HSE06": -0.96, "methods_agree_on_the_sign": "yes"}}, "r²SCAN+rVV10_stress": {"about": "The film's stress beyond its crystal's, as the mean of its two faces. It's positive where a face would shrink, and x is along the cell's first axis.", "surface_stress_N_per_m": {"xx": 0.89, "yy": 0.83, "xy": 0.0}}, "levels_eV": {"the_top's_vacuum_over_the_bottom's": {"r²SCAN+rVV10": -0.01, "r²SCAN": -0.01, "PBEsol": -0.01, "LDA": -0.01}, "about_the_edges": "Against the vacuum beside each face. The film's own edges are its last filled and first empty levels, wherever in the film they lie. The crystal's edges are those of the bulk, placed by the mean potential at the middle layers' cations, so they leave out surface states and confinement.", "the_film's_own_edges": {"r²SCAN+rVV10": {"top": {"ionisation_energy": 7.26, "electron_affinity": 4.58}, "bottom": {"ionisation_energy": 7.27, "electron_affinity": 4.59}, "gap": 2.68}, "one-shot HSE06": {"top": {"ionisation_energy": 7.96, "electron_affinity": 3.73}, "bottom": {"ionisation_energy": 7.97, "electron_affinity": 3.74}, "gap": 4.23}}, "the_crystal's_edges": {"r²SCAN+rVV10": {"top": {"ionisation_energy": 7.3, "electron_affinity": 4.58}, "bottom": {"ionisation_energy": 7.31, "electron_affinity": 4.59}, "gap": 2.72}, "one-shot HSE06": {"top": {"ionisation_energy": 7.98, "electron_affinity": 3.75}, "bottom": {"ionisation_energy": 7.99, "electron_affinity": 3.76}, "gap": 4.23}}, "change_in_the_crystal's_ionisation_energy_from_the_bare_film_as_the_faces'_mean": {"r²SCAN+rVV10": -0.22, "one-shot HSE06": -0.22, "methods_agree_on_the_sign": "yes"}}, "r²SCAN+rVV10_structure": {"about": "Coordinations are Hoppe's effective ones, with their weighted bond lengths. An anion's charge is Bader's, with its hydrogens'. A face's anions are those down to 1.2 Å under its outer layer of cations.", "space_group_within_0.05_A": "P2_1/c", "its_cut_leaves_two_like_faces": true, "the_crystal": {"coordination": 5.8, "bond_A": 1.943, "bader_charge_e": 2.35, "anions": ["16 O on 3 cations at 1.96 Å, -1.18 e"]}, "layers_of_cations_from_the_top": {"coordination": [5.4, 5.8, 5.8, 5.4], "bond_A": [1.94, 1.944, 1.944, 1.94], "bader_charge_e": [2.33, 2.36, 2.36, 2.33]}, "spacings_between_them_A": [3.507, 3.494, 3.507], "their_changes_from_the_crystal's_percent": [0.0, -0.3, 0.0], "each_face's_anions_and_any_foreign_ones_inside": {"top": ["4 O on 2 cations at 1.90 Å, -1.13 e", "10 O on 3 cations at 1.97 Å, -1.19 e", "4 OH2 on 1 cation at 2.17 Å, +0.04 e"], "bottom": ["4 O on 2 cations at 1.90 Å, -1.13 e", "10 O on 3 cations at 1.97 Å, -1.19 e", "4 OH2 on 1 cation at 2.17 Å, +0.04 e"]}, "cell_A": [[5.123, 0.0, 0.0], [0.0, 14.229, 0.0], [0.0, 0.0, 29.0]], "fractional_positions": {"O": "0.3159 0.6063 0.7590; 0.1843 0.1063 0.7590; 0.5984 0.8698 0.7584; 0.9016 0.3697 0.7584; 0.4448 0.4414 0.7236; 0.0553 0.9414 0.7236; 0.8140 0.6971 0.7217; 0.6862 0.1971 0.7217; 0.3175 0.7596 0.6996; 0.1826 0.2596 0.6996; 0.9571 0.5160 0.6955; 0.5431 0.0160 0.6955; 0.4628 0.5979 0.6695; 0.0373 0.0979 0.6695; 0.6880 0.8541 0.6648; 0.8122 0.3541 0.6648; 0.3101 0.4133 0.6409; 0.1900 0.9133 0.6408; 0.9655 0.6780 0.6393; 0.5346 0.1780 0.6393; 0.4622 0.7289 0.6023; 0.0379 0.2290 0.6023; 0.6832 0.4910 0.6002; 0.8168 0.9910 0.6002; 0.3159 0.0513 0.5760; 0.1842 0.5514 0.5760; 0.9639 0.8082 0.5692; 0.5362 0.3083 0.5692; 0.4625 0.8896 0.5512; 0.0376 0.3896 0.5512; 0.8155 0.6468 0.5450; 0.6846 0.1469 0.5450; 0.3160 0.7053 0.5203; 0.1840 0.2053 0.5203; 0.9653 0.9705 0.5179; 0.5348 0.4705 0.5179; 0.4652 0.0198 0.4821; 0.0349 0.5198 0.4821; 0.6840 0.7850 0.4797; 0.8161 0.2850 0.4797; 0.3155 0.3435 0.4550; 0.1846 0.8435 0.4550; 0.9624 0.1007 0.4488; 0.5376 0.6007 0.4488; 0.4638 0.1820 0.4308; 0.0362 0.6821 0.4308; 0.8157 0.9389 0.4240; 0.6843 0.4389 0.4240; 0.1832 0.4993 0.3998; 0.3168 0.9993 0.3998; 0.9621 0.2613 0.3977; 0.5379 0.7613 0.3977; 0.4653 0.3123 0.3607; 0.0346 0.8123 0.3607; 0.8101 0.5770 0.3592; 0.6899 0.0769 0.3592; 0.3121 0.6361 0.3352; 0.1878 0.1361 0.3352; 0.9626 0.3924 0.3305; 0.5373 0.8924 0.3305; 0.4569 0.4742 0.3045; 0.0430 0.9742 0.3045; 0.8174 0.2306 0.3004; 0.6825 0.7306 0.3004; 0.1861 0.7931 0.2783; 0.3138 0.2931 0.2783; 0.9446 0.5488 0.2764; 0.5553 0.0488 0.2764; 0.0986 0.1204 0.2416; 0.4014 0.6204 0.2416; 0.8157 0.3838 0.2410; 0.6842 0.8838 0.2410", "H": "0.0190 0.1399 0.7564; 0.4812 0.6399 0.7564; 0.6573 0.8047 0.7556; 0.8427 0.3047 0.7556; 0.7624 0.9045 0.7533; 0.7377 0.4045 0.7533; 0.3659 0.5398 0.7525; 0.1343 0.0398 0.7525; 0.8658 0.4504 0.2475; 0.6340 0.9503 0.2475; 0.2625 0.0856 0.2467; 0.2375 0.5856 0.2467; 0.1576 0.1855 0.2445; 0.3424 0.6855 0.2444; 0.5189 0.8503 0.2437; 0.9809 0.3503 0.2436", "Ti": "0.1008 0.6458 0.6985; 0.3994 0.1459 0.6985; 0.1471 0.3937 0.6979; 0.3530 0.8937 0.6979; 0.6257 0.4838 0.6659; 0.8744 0.9839 0.6659; 0.6325 0.7275 0.6624; 0.8676 0.2275 0.6624; 0.1424 0.6803 0.5786; 0.3577 0.1803 0.5786; 0.3673 0.4280 0.5766; 0.1328 0.9280 0.5766; 0.6367 0.7714 0.5435; 0.8634 0.2714 0.5435; 0.6431 0.0172 0.5423; 0.8569 0.5172 0.5423; 0.1430 0.9731 0.4577; 0.3570 0.4731 0.4577; 0.3634 0.7190 0.4565; 0.1366 0.2189 0.4565; 0.6326 0.0623 0.4234; 0.8674 0.5624 0.4234; 0.6423 0.3101 0.4214; 0.8577 0.8100 0.4214; 0.1324 0.2627 0.3376; 0.3676 0.7627 0.3376; 0.3744 0.0064 0.3341; 0.1256 0.5064 0.3341; 0.6470 0.5966 0.3021; 0.8529 0.0966 0.3021; 0.6006 0.3444 0.3015; 0.8994 0.8444 0.3015"}}, "run_times": ["a crystal's r²SCAN+rVV10 relaxation in VASP, with steps from PET-MAD (24 atoms): 976 s on 16 vCPUs (Intel Xeon).", "a search of the faces with the learned potential PET-MAD, 7 runs (96 to 120 atoms): 244 to 1,043 s each on 16 vCPUs (AMD EPYC, Intel Xeon).", "a film's r²SCAN+rVV10 relaxation in VASP, with steps from PET-MAD, 9 runs (96 to 120 atoms): 1,003 to 3,258 s each on 32 vCPUs (AMD EPYC, Intel Xeon).", "relaxations with the learned potential PET-MAD, 3 runs (96 to 120 atoms): 29 to 39 s each on 8 vCPUs (AMD EPYC, Intel Xeon).", "a film's single points in VASP, in r²SCAN+rVV10, r²SCAN, PBEsol and the LDA, with Bader's charges by critic2, 2 runs (96 to 120 atoms): 2,722 to 4,752 s each on 32 vCPUs (AMD EPYC, Intel Xeon).", "a film's one-shot HSE06 single point in VASP, after one in r²SCAN+rVV10, 2 runs (96 to 120 atoms): 4,021 to 5,295 s each on 32 vCPUs (AMD EPYC, Intel Xeon).", "a crystal's single points in VASP, in r²SCAN+rVV10, r²SCAN, PBEsol and the LDA, with Bader's charges by critic2, 2 runs (24 atoms): 640 to 696 s each on 16 vCPUs (AMD EPYC).", "a crystal's one-shot HSE06 single point in VASP, after one in r²SCAN+rVV10, 2 runs (24 atoms): 318 to 1,116 s each on 16 vCPUs (AMD EPYC, Intel Xeon).", "a crystal's r²SCAN+rVV10 relaxation in VASP, with steps from PET-MAD (6 atoms): 218 s on 8 vCPUs (AMD EPYC).", "a crystal's single points in VASP, in r²SCAN+rVV10, r²SCAN, PBEsol and the LDA, with Bader's charges by critic2 (6 atoms): 170 s on 8 vCPUs (AMD EPYC).", "a crystal's one-shot HSE06 single point in VASP, after one in r²SCAN+rVV10 (6 atoms): 351 s on 8 vCPUs (AMD EPYC).", "a molecule's r²SCAN+rVV10 relaxation in VASP, and its single points in the other functionals (3 atoms): 457 s on 16 vCPUs (AMD EPYC)."]}